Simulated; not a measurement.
{"formula": "Pd4Cu5", "space_group": "Immm", "property": "optical response and colour of a metal", "method": {"name": "r²SCAN", "program": "dft", "known_error": "In our tests on 21 metals, its reflectance near 633 nm missed the measured one by 4 percentage points in the median, but by 19 to 28 in copper, TiN and AuAl₂, and in an earlier test by 38 in VN."}, "notes": ["The spectrum is that of independent particles, without local fields or spin–orbit coupling. The free electrons' damping isn't calculated, but taken as 0.1 eV. The transitions between bands are smeared by 0.1 eV, and their lifetimes, which would smooth peaks and dips, are left out.", "A reflectance is a flat surface's at normal incidence, and the colour is that of its mirror reflection in daylight. They and ε are means over polarisations. The film is free-standing and has that mean ε, and the sunlight is AM1.5G. The sphere is far smaller than the wavelength, and a value for a range is a mean over photon energy.", "r²SCAN puts the filled d bands of Cu too high, so any transitions from them begin too low, in a true metal by some tenths of an eV.", "The lowest plasmon is taken as the first energy at which ε₁ rises through zero with an ε₂ under 2, or under 5 if that zero is sharp."], "structure": {"cell": {"a": 2.733, "b": 8.099, "c": 10.65}, "sites": [["Pd", "8l", 0, 0.3288, 0.3421], ["Cu", "2a", 0, 0, 0], ["Cu", "4g", 0, 0.3494, 0], ["Cu", "4i", 0, 0, 0.3322]], "relaxed_in": "r²SCAN", "starting_structure": "a calculated one from the Alexandria database"}, "values": {"unscreened_plasma_energy_of_free_electrons_eV": 6.11, "least_unscreened_plasma_energy_over_polarisations_eV": 5.81, "polarisation_of_plasmon_and_onset": "along a", "lowest_plasmon_eV": null, "interband_onset_eV": null, "reflectance_percent": {"450 nm": 55, "550 nm": 60, "633 nm": 65, "650 nm": 65}, "permittivity_at_633_nm": {"ε1": -9.8, "ε2": 16}, "interband_ε2": {"0.5 eV": 49, "0.75 eV": 36, "1 eV": 31, "1.25 eV": 26, "1.5 eV": 22, "2 eV": 15, "3 eV": 10, "5 eV": 6.3}, "plasmonic_quality_−ε1/ε2_at_633_nm": 0.6, "colour_CIELAB": {"L*": 82, "a*": 2, "b*": 5, "C*": 5}, "sunlight_absorbed_by_an_opaque_piece_percent": 32, "daylight_through_a_10_nm_film_percent": 29, "width_of_hyperbolic_range_eV": 0.0, "absorption_of_a_small_sphere_in_water_um2_per_um3": {"400 to 700 nm": 20, "700 to 1350 nm": 4.5}, "mean_interband_ε2_from_800_to_2500_nm": 31}, "ground_state": {"method": "r²SCAN", "program": "dft", "energy_above_hull_meV_per_atom": 30, "magnetic_order": "none"}, "notes_on_the_results": {"notes": ["The free electrons' plasma energy is 6.11 eV (6.5 along a, 6.0 along b and 5.8 along c). The plasmon is given for light polarised along a, where the crystal conducts best. That polarisation's ε₁ first rises through zero at 7.64 eV, but with an ε₂ of 2.6 that is too damped to count as a plasmon. With such a loss a zero counts only if its width is under a fifth of its energy, and this one's width is more than that energy. That polarisation has no plasmon up to 24 eV.", "For light polarised along a, the ε₂ of the transitions between bands is already over 1 at 0.3 eV, the lowest energy that is looked at, so no onset is given.", "At 633 nm, depending on the polarisation, it reflects 63% along a, 65% along b and 66% along c, a contrast of 4 points by the unrounded values.", "The absorption of a small sphere of it in water has no strong, clear peak between 0.5 and 5 eV, but rises to 75 μm² per μm³ by 5 eV. The sphere's plasmon needs ε₁ near −3.5 and a small ε₂.", "From 7.48 eV to 7.63 eV, ε₁ is negative for one polarisation and positive for another. But to count as hyperbolic it has to be larger in size than ε₂ in both, and no such range is 0.05 eV wide. Within that stretch it comes nearest at 7.53 eV, where ε is −0.10 + 2.6i along a, −0.07 + 2.3i along b and 0.08 + 2.3i along c."]}, "run_times": {"this_property": ["r²SCAN single point with independent-particle optics (9 atoms, 576 k-points, 288-point k-mesh for the optics, 145 bands, k·p interpolation between the k-points): 2.5 min on 4 vCPUs (AMD EPYC)."]}}